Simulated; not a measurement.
{"formula": "LaAu5Si2", "space_group": "Immm", "property": "orbital make-up of the electronic states", "method": {"name": "r²SCAN, with Löwdin's projections of the states", "program": "our DFT code", "known_error": "In our tests on 61 crystals, our DFT code and VASP agreed within 0.05 eV on a centre and 1 point on a share nine times in ten, but another choice of orbitals often changes a share by 10 to 60% of itself, and typically moves a centre by 0.1 eV, or by 0.3 for an early metal's d and 0.7 for a metal's p."}, "notes": ["Our DFT code projects the states on free atoms' orbitals, made orthogonal by Löwdin's method, and our own script averages over energy, so counts and shares are approximate.", "A shell's centre is the mean energy of the middle 80% of its filled states, over all its element's atoms, and its marks are the means around their 10% and 90% points. Its count includes its share of the bonds, so a formally empty shell has one too.", "Energies are from the Fermi level, and states are counted down to −12 eV, or −17 for La 5d and Si 3p. A shell may have gaps between its marks, so its centre is a mean and needn't be a level. Weight in a distant band can pull a mark far out, and the centre too.", "Densities of states are of both spins, and are converged to about 5%, except beside narrow peaks and in dips. Those at the Fermi level are averaged over about 0.1 eV, so beside a steep edge they take in its tail.", "The rest of the states lies in shells that aren't named, such as most elements' outer s, or in no orbital, as between the atoms. Most metals' empty p shells aren't projected on, so their neighbours' counts and shares take in part of that weight.", "The d shell of La is wide enough to take in part of the neighbours' states, so its weight in the filled states and at the Fermi level can be too high.", "The f shell of La is empty in the free atom, so its count is mixed in from other states, and its weight in the filled states and at the Fermi level depends much on the projection.", "These states are calculated without spin–orbit coupling, which would split Au 5d."], "values": {"filled_shells": {"La 5d": {"electrons_per_atom": 2.1, "centre_eV": -2.95, "lower_mark_eV": -7.4, "upper_mark_eV": -0.4}, "La 4f": {"electrons_per_atom": 0.2, "centre_eV": -2.2, "lower_mark_eV": -5.8, "upper_mark_eV": -0.2}, "Au 5d": {"electrons_per_atom": 9.6, "centre_eV": -5.09, "lower_mark_eV": -6.8, "upper_mark_eV": -3.2}, "Si 3p": {"electrons_per_atom": 3.2, "centre_eV": -4.08, "lower_mark_eV": -7.4, "upper_mark_eV": -0.7}}, "states_at_the_fermi_level_per_eV_per_atom": 0.31, "mean_states_per_eV_per_atom_in_ranges_from_the_fermi_level": {"−1.5 to 0 eV": 0.4, "−0.3 to 0 eV": 0.34, "0 to 0.3 eV": 0.32, "0 to 1.5 eV": 0.33}, "shares_at_the_fermi_level_percent": {"Si 3p": 28, "La 5d": 23, "Au 5d": 18, "La 4f": 4, "the rest": 27}, "states_at_the_fermi_level_per_eV_per_atom_of_its_element": {"La 5d": 0.58, "La 4f": 0.091, "Au 5d": 0.091, "Si 3p": 0.35}}, "structure": {"cell": {"a": 4.334, "b": 7.145, "c": 10.016}, "sites": [["La", "2a", 0, 0, 0], ["Au", "2d", 0.5, 0, 0.5], ["Au", "8l", 0, 0.2002, 0.3535], ["Si", "4j", 0.5, 0, 0.2543]], "relaxed_in": "r²SCAN", "starting_structure": "a calculated one from the Alexandria database"}, "ground_state": {"method": "r²SCAN", "program": "our DFT code", "energy_above_hull_meV_per_atom": 34, "magnetic_order": "none"}, "notes_on_the_results": {"notes": ["Within 1.5 eV of the Fermi level the density of states, per eV and atom and averaged over about 0.1 eV, is highest (0.58) at the upper end of that range. Within 1.5 eV of the Fermi level it is lowest (0.31) at the Fermi level."]}, "run_times": {"this_property": ["Our DFT code, r²SCAN single point with density of states (8 atoms, 10×10×10 k-mesh, 18×18×18 k-mesh for the density of states): 63 s on 16 vCPUs (AMD EPYC)."]}}